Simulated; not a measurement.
{"material": "amorphous Si₃N₄", "defect": "As in place of N", "method": "These results are calculated by density functional theory, in the hybrid HSE06 unless a key names another functional. The film is modelled by 6 periodic cells, with no surface, which were chosen from 32 for a low energy, a wide gap and few dangling bonds. First learned NEP potentials quenched them from the melt at about 20 K/ps and a chosen density, with springs against gas molecules, and the learned PET-MAD-S 1.6 annealed those. r²SCAN then aged each by keeping whichever of over 100 local disturbances lowered it, and r²SCAN+rVV10 relaxed it to zero stress. Plain r²SCAN then relaxed its atoms once more. Each site is a random N atom of a cell. The film only relaxes about the defect, and isn't melted or annealed with it, so an impurity that was there during growth may be bonded otherwise. Our plane-wave PAW DFT code relaxed each charge at fixed volume and spin, first in r²SCAN (500 eV) from distorted starts and from the neighbouring charges' structures, and then in HSE06 (450 eV) from the best of those, at Γ. Spin–orbit coupling and zero-point motion are left out. Charged cells have Kumagai and Oba's correction, and vertical levels that of Gake et al., both in our own code, with the film's dielectric constants from perturbation theory in r²SCAN, at Γ in one to three of its cells.", "known_error": "In our tests, mostly on vacancies, H and main-group guests in oxides and nitrides, a site's thermodynamic level in HSE06 moved by 0.05 eV in VASP at the same structures (root mean square), by 0.2 in a cell four times as large, and by 0.2 with 60% more starts, which moved a mean of six sites by 0.1. Most hardly moved, and a few by 1 eV or more. Those starts moved HSE06's vertical levels by 0.4 eV, and formation energies in both HSE06 and r²SCAN by 0.2, apart from two sites in Si₃N₄. Where we compared them, HSE06's gaps of such cells lay from about 1.5 eV under measured ones (SiO₂ and AlN) to about 1 over (Nb₂O₅), so whether a level near an edge is in a real film's gap isn't settled.", "check_against_measurements": "We found no measured level of an identified defect in an amorphous nitride. In HSE06, eleven vertical levels in amorphous oxides were 0.9 eV from measured absorption, photoemission and detrapping energies (root mean square), which misses our bar of 0.6, though an absorption also has the attraction that these leave out. The error in a change was 1.2 eV, against 2.1 for predicting none. HSE06's thermodynamic levels in two silicate glasses failed against redox potentials in melts: under 80% of pairs were in order, and changes were worse than predicting none. A melt compensates each charge and these cells don't, and the errors follow the defect's charge, by about 1 eV for each unit.", "warnings": ["Some of these results are doubtful; see the notes after them."], "definitions": "A level is the Fermi level at which two relaxed charges are equal in energy, whatever barrier lies between them. A vertical level keeps the atoms of its first charge, and has no attraction between electron and hole. Each method's edges are its own highest filled and lowest empty levels of the same cell with nothing added. They can be tail states, and they and the film's own traps can lie on the miscoordinated atoms that a fast quench leaves. U is the level at which a charge gains an electron less that at which it loses one. It is given only at sites where every carrier is on or beside the defect, so its mean needn't be the difference of the mean levels. A carrier counts as spread if under about half of it lies in a sphere of 15 atoms' volume. So small a cell can't hold a shallow, hydrogen-like state. A state with no unpaired electron is spin-restricted. Each method has its own state of each charge, which is the lowest that it found, except that one with a spread carrier has to be 0.7 eV lower to count, and one with a carrier trapped elsewhere 0.5 eV. Charges that weren't tried can be lower, as the film itself can trap further carriers. A bond is any contact within 0.45 Å of the covalent radii's sum that no third atom bridges at over 80°. Formation energies have the Fermi level at the method's own valence edge, and exchange atoms with black As and N₂ molecules. They leave out what the glass itself gained, where undoing the defect shows a gain.", "charges_tried": ["+1", "0", "−1"], "sites": 6, "levels": [{"charges": "+1/0", "above_valence_edge_in_hse06_ev": {"mean": 0.51, "standard_deviation": 0.41, "sites": 6}, "below_conduction_edge_in_hse06_ev": {"mean": 3.7, "standard_deviation": 0.37, "sites": 6}, "above_valence_edge_by_site_in_hse06_ev": [0.52, 0.83, 0.57, -0.05, 1.04, 0.14], "above_valence_edge_in_r2scan_ev": {"mean": -0.03, "standard_deviation": 0.4, "sites": 6}, "notes_on_hse06": ["At 1 of the 6 sites it lies below the valence edge, so charge +1 is at best metastable."]}, {"charges": "0/−1", "above_valence_edge_in_hse06_ev": {"mean": 3.17, "standard_deviation": 0.52, "sites": 6}, "below_conduction_edge_in_hse06_ev": {"mean": 1.04, "standard_deviation": 0.35, "sites": 6}, "above_valence_edge_by_site_in_hse06_ev": [3.76, 3.83, 3.17, 2.55, 2.94, 2.79], "above_valence_edge_where_all_carriers_are_on_or_beside_the_defect_in_hse06_ev": {"mean": 3.31, "standard_deviation": 0.73, "sites": 2}, "above_valence_edge_in_r2scan_ev": {"mean": 2.46, "standard_deviation": 0.5, "sites": 6}, "notes_on_hse06": ["At 4 of the 6 sites a carrier lies mainly on the film's atoms beyond the defect's first neighbours at charge −1, in a trap that the film has anyway or that the defect made.", "At 1 of the 6 sites the spin changes on the atoms beside the As, and hardly on the As itself."]}], "vertical_levels": [{"from_charge": "+1", "to_charge": "0", "above_valence_edge_in_hse06_ev": {"mean": 1.58, "standard_deviation": 0.31, "sites": 6}, "below_conduction_edge_in_hse06_ev": {"mean": 2.63, "standard_deviation": 0.36, "sites": 6}, "above_valence_edge_by_site_in_hse06_ev": [1.42, 1.7, 1.26, 1.84, 2.0, 1.26]}, {"from_charge": "0", "to_charge": "+1", "above_valence_edge_in_hse06_ev": {"mean": 0.07, "standard_deviation": 0.12, "sites": 3}, "below_conduction_edge_in_hse06_ev": {"mean": 4.19, "standard_deviation": 0.26, "sites": 3}, "above_valence_edge_by_site_in_hse06_ev": [null, 0.06, -0.05, null, 0.2, null], "notes_on_hse06": ["At 3 of the 6 sites there is no value, as a carrier lay away from the defect, the orbital nearest the gap wasn't the defect's, the changed state wasn't found on it, or a calculation failed. The mean leaves such sites out.", "At 1 of the 6 sites it lies within the valence band."]}, {"from_charge": "−1", "to_charge": "0", "above_valence_edge_in_hse06_ev": {"mean": 1.85, "standard_deviation": 0.73, "sites": 2}, "below_conduction_edge_in_hse06_ev": {"mean": 2.35, "standard_deviation": 0.33, "sites": 2}, "above_valence_edge_by_site_in_hse06_ev": [null, 2.37, null, null, null, 1.33], "notes_on_hse06": ["At 4 of the 6 sites there is no value, as a carrier lay away from the defect, the orbital nearest the gap wasn't the defect's, the changed state wasn't found on it, or a calculation failed. The mean leaves such sites out."]}], "u_by_charge_in_hse06_ev": {"0": {"mean": 2.83, "standard_deviation": 0.24, "sites": 2}}, "states_in_hse06": [{"charge": "+1", "sites_by_where_its_carriers_lie": {"on or beside the defect": 6}, "sites_where_it_is_the_lowest_of_the_charges_tried_somewhere_in_the_gap": 5, "sites_by_unpaired_electrons": {"1": 6}, "sites_by_element_with_most_spin": {"As": 5, "N": 1}, "spin_on_the_added_As_where_the_state_has_unpaired_electrons": {"mean": 0.41, "standard_deviation": 0.1, "sites": 6}, "bonds_of_the_added_As": {"Si": {"mean_number": 3.0, "mean_length_angstrom": 2.28}, "N": {"mean_number": 0.2, "mean_length_angstrom": 2.25}}, "formation_energy_in_r2scan_ev": {"mean": 4.48, "standard_deviation": 1.29, "sites": 6}}, {"charge": "0", "sites_where_it_is_the_lowest_of_the_charges_tried_somewhere_in_the_gap": 6, "sites_by_unpaired_electrons": {"0": 6}, "bonds_of_the_added_As": {"Si": {"mean_number": 3.2, "mean_length_angstrom": 2.25}}, "formation_energy_in_r2scan_ev": {"mean": 4.46, "standard_deviation": 1.06, "sites": 6}}, {"charge": "−1", "sites_by_where_its_carriers_lie": {"some trapped elsewhere in the film": 4, "on or beside the defect": 2}, "sites_where_it_is_the_lowest_of_the_charges_tried_somewhere_in_the_gap": 6, "sites_by_unpaired_electrons": {"1": 6}, "sites_by_element_with_most_spin": {"Si": 5, "As": 1}, "the_guests_spin_and_bonds_are_of": "the 2 of these sites with no carrier elsewhere", "spin_on_the_added_As_where_the_state_has_unpaired_electrons": {"mean": 0.17, "standard_deviation": 0.23, "sites": 2}, "bonds_of_the_added_As": {"Si": {"mean_number": 3.0, "mean_length_angstrom": 2.25}}, "formation_energy_in_r2scan_ev": {"mean": 6.92, "standard_deviation": 1.29, "sites": 6}}], "film": {"cells": 6, "atoms_in_a_cell": {"N": 64, "Si": 48}, "atoms_of_all_its_cells_by_number_of_bonds_in_r2scan": {"N": {"2": 9, "3": 355, "4": 20}, "Si": {"4": 277, "5": 11}}, "density_in_r2scan_rvv10_g_per_cm3": 3.07, "static_dielectric_constant_in_r2scan": 8.51, "electronic_dielectric_constant_in_r2scan": 4.21, "gap_in_hse06_ev": 4.21, "gap_in_r2scan_ev": 3.29, "cells_found_to_trap_one_hole_stably_with_nothing_added_in_hse06": "6 of 6", "level_of_that_hole_above_valence_edge_in_hse06_ev": {"mean": 0.37, "standard_deviation": 0.08, "sites": 6}, "cells_found_to_trap_one_electron_stably_with_nothing_added_in_hse06": "6 of 6", "level_of_that_electron_above_valence_edge_in_hse06_ev": {"mean": 3.05, "standard_deviation": 0.23, "sites": 6}}, "notes_on_the_results": {"warnings": ["In Si₃N₄, in both HSE06 and r²SCAN, a longer search lowered a few sites of defects in place of N by 2 eV or more, as the network rebonded about them, so these formation energies are the least settled."]}, "run_times": ["a batch of r²SCAN relaxations in our DFT code, 77 runs (112 atoms): 10 to 530 s each on 16 vCPUs (AMD EPYC, Intel Xeon).", "a batch of HSE06 relaxations in our DFT code, 31 runs (2 to 112 atoms): 13 to 396 s each on 16 vCPUs (AMD EPYC, Intel Xeon).", "a batch of HSE06 single points in our DFT code, 6 runs (112 atoms): 27 to 96 s each on 16 vCPUs (AMD EPYC)."]}